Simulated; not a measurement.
{"formula": "Pd2Pt6Zn", "space_group": "P4_2/mnm", "property": "plasma frequency and Fermi velocity", "method": {"name": "r²SCAN", "program": "The DFT code and BoltzTraP2 26.3.1", "known_error": "In our tests on 28 metals, its plasma frequencies missed the measured ones by 13% in the median and were mostly too high, most of all in the magnets Fe and FeSn, at 1.7 and 2.6 times the measured."}, "notes": ["BoltzTraP2 interpolated the bands from 3456 irreducible k-points. The sums over the Fermi surface are at 300 K, without spin–orbit coupling. The plasma frequency is Drude's, unscreened. All electrons are taken to have one mean free path λ, which isn't calculated. Correlations that make electrons heavier are left out."], "values": {"plasma_frequency_eV": 4.8, "rms_fermi_velocity_1e5_m_per_s": 3.79, "resistivity_times_mean_free_path_1e-16_ohm_m2": 9.42, "lowest_plasma_frequency_eV": 4.47, "highest_plasma_frequency_eV": 4.95, "resistivity_times_mean_free_path_along_best_axis_1e-16_ohm_m2": 8.65, "resistivity_times_mean_free_path_along_worst_axis_1e-16_ohm_m2": 11.4}, "structure": {"cell": {"a": 8.314, "c": 3.892}, "sites": [["Pd", "4f", 0.341, 0.341, 0], ["Pt", "4g", 0.3317, 0.6683, 0], ["Pt", "8i", 0.0051, 0.3306, 0], ["Zn", "2a", 0, 0, 0]], "relaxed_in": "r²SCAN", "starting_structure": "a calculated one from the Alexandria database"}, "ground_state": {"method": "r²SCAN", "program": "dft", "energy_above_hull_meV_per_atom": 4, "magnetic_order": "none"}, "notes_on_the_results": {"notes": ["The plasma frequency is 4.95 eV in the ab plane and 4.47 along c, with a root mean square of 4.80. On their own k-mesh, these sums have 0.92 states per eV and atom at the Fermi level.", "The resistivity times λ is 8.65 × 10⁻¹⁶ Ω m² in the ab plane and 11.4 along c, with a harmonic mean of 9.42."]}, "run_times": {"this_property": ["r²SCAN single point with band energies, 18 runs (18 atoms, 160 k-points): from 8 s (bands at 42 k-points) to 1.9 min (bands at 320 k-points) on 16 vCPUs, summing to 16 min.", "BoltzTraP2, band interpolation and Boltzmann transport, 5 runs (18 atoms): from 6 s (16 bands, 42 irreducible k-points) to 20 s (16 bands, 1,326 irreducible k-points) on 4 vCPUs (AMD EPYC), summing to 47 s.", "BoltzTraP2, band interpolation and Boltzmann transport (18 atoms, 16 bands, 3,456 irreducible k-points): 74 s on 32 vCPUs (AMD EPYC).", "Together these used 5.0 vCPU-hours."]}}